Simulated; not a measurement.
{"formula": "Ti3GeC2", "space_group": "P6_3/mmc", "property": "the optical frequencies, with the atoms that move in each", "method": {"name": "lattice dynamics at Γ, starting from the crystal as relaxed in rev-vdW-DF2", "program": "VASP 6.6.1", "run_in": "rev-vdW-DF2", "as_run": ["VASP calculated the vibrations at Γ from displacements in rev-vdW-DF2, for the relaxed crystal."], "in_general": "The harmonic frequencies at the zone centre of the primitive cell are calculated in the ground state's own method and magnetic order, for a metal or an insulator. They leave out the longitudinal shift, anharmonicity and the rest of the zone, so they can't show that a crystal is stable. Against 15 or more crystals' measurements, r²SCAN's and HSE06's highest frequency was typically 2 or 3% off, more if soft. Our DFT code gives the force constants, or VASP the forces on displaced atoms, from which our own scripts take them. The scripts impose the crystal's symmetry and the acoustic sum rule, and find the modes."}, "notes": ["VASP calculated the vibrations at Γ from displacements in rev-vdW-DF2, for the relaxed crystal."], "values": {"lowest_optical_vibration_at_Γ_in_cm⁻¹": 84, "highest_vibration_at_Γ_without_the_longitudinal_shift_in_cm⁻¹": 667}, "structure": {"cell": {"a": 3.085, "c": 17.771}, "sites": [["Ti", "2a", 0, 0, 0], ["Ti", "4f", "1/3", "2/3", 0.1328], ["Ge", "2b", 0, 0, 0.25], ["C", "4f", "1/3", "2/3", 0.5717]], "relaxed_in": "rev-vdW-DF2", "starting_structure": "a calculated one from the Materials Project"}, "notes_on_the_results": {"notes": ["Optical vibrations at Γ in cm⁻¹, each with the element that has the largest share of its kinetic energy: 84 (×2, 86% Ti), 89 (×2, 89% Ge), 123 (×2, 69% Ge), 129 (86% Ti), 153 (74% Ge), 184 (×2, 93% Ti), 184 (×2, 83% Ti), 238 (66% Ge), 270 (94% Ti), 274 (×2, 99% Ti), 276 (×2, 100% Ti), 298 (71% Ti), 398 (98% Ti), 406 (94% Ti), 563 (84% C), 568 (84% C), 617 (×2, 93% C), 619 (×2, 93% C), 620 (×2, 86% C), 620 (×2, 86% C), 660 (95% C), 667 (94% C).", "Each element's frequency in cm⁻¹, if one of its atoms moved in every primitive cell, all in step, with the other atoms held, as a root mean square over sites and directions: Ti 279, Ge 146 and C 587. That leaves out the forces between an atom and its own copies, the nearest 3.1 Å away, so an atom that moved alone could be far faster. The root mean square of all the frequencies at Γ, with the three acoustic ones as zero, is 397 cm⁻¹."]}, "run_times": {"this_calculation": ["VASP, rev-vdW-DF2 forces in one displaced cell for Γ phonons, 10 runs (12 atoms, 768 k-points): 4.6 to 15 min each on 16 vCPUs, summing to 92 min."]}}